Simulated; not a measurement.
{"formula": "Ca9CdO10", "space_group": "C2/m", "property": "point defect", "of": {"defect": "Li on Cd's site"}, "method": {"name": "r²SCAN supercell at one k-point, searched from several starting structures in PBEsol, corrected for its size, and set against HSE06's band edges", "program": "VASP 6.6.1, with our DFT code for the band edges and the permittivity, and pydefect 0.10.1 for the correction", "known_error": "Twenty-four acceptors' levels were 0.26 eV from measured ones on average, and mostly too deep, and localised holes were up to 0.8 eV too deep; formation energies were 0.5 eV off for Schottky and Frenkel pairs, nearly all in halides, and a like calculation of neutral oxygen vacancies was 0.8 eV off."}, "notes": ["Charges from +1 to −1 were calculated, in a supercell of 60 atoms whose images lie 9.6 Å apart. There, at one mean-value k-point, away from Γ, VASP relaxed ten defect structures with PBEsol, and then, with r²SCAN, the best at each charge that the defect held. A relaxation stops, often at its first step in the second functional, once it is predicted to gain under 4 meV more in the first or 8 meV in the second, and that gain is counted. One that runs out of steps may have up to 50 meV left. The size correction (after Kumagai and Oba) uses a static permittivity of 14.3.", "The remaining notes are on the crystal's structure and ground state.", "The gap in r²SCAN is typically 20 to 30% too narrow, by our tests."], "caution": "Some of these results are doubtful; see the notes after them.", "structure": {"cell": {"a": 5.859, "b": 16.909, "c": 5.859, "beta": 109.48}, "sites": [["Ca", "2a", 0, 0, 0], ["Ca", "4g", 0, 0.2006, 0], ["Ca", "4g", 0, 0.4008, 0], ["Ca", "4h", 0, 0.0994, 0.5], ["Ca", "4h", 0, 0.301, 0.5], ["Cd", "2d", 0, 0.5, 0.5], ["O", "4i", 0.2477, 0, 0.7522], ["O", "8j", 0.2481, 0.1006, 0.248], ["O", "8j", 0.2501, 0.1998, 0.75]], "relaxed_in": "r²SCAN", "starting_structure": "a guess, made by putting other elements into another crystal's structure, and relaxing or resizing it with learned potentials"}, "values": {"host_band_gap_eV": 5.09, "stable_charges": [0, -1], "further_charges_may_be_stable": true, "transition_levels": [{"charges": "0/-1", "above_valence_band_eV": 0.91, "below_conduction_band_eV": 4.18, "kind": "hole localised at the defect"}], "formation_energy_with_fermi_level_at_valence_band_top_eV": {"+1": 2.28, "0": 1.65, "-1": 2.56}, "formation_energy_with_fermi_level_in_mid_gap_eV": 0.02, "growth_for_these_energies": {"favours_the_defect": "most", "chemical_potentials_from_elements_at_0_K_eV": {"Li": -2.42, "Cd": -1.52}, "in_equilibrium_with": ["O₂ gas at 1000 K and 1 bar", "solid Ca₁₀CdO₁₁ (structure by analogy)", "solid Ca₅CdO₆ from OQMD", "solid Li₂O from the Materials Project"]}, "unpaired_electrons": {"0": 1, "-1": 0}, "capture_of_a_carrier": {"charge_before": 0, "captures": "electron", "zero_phonon_line_eV": 4.18, "relaxation_energy_eV": 0.9, "mean_phonon_energy_meV": 52, "huang_rhys_factor": 17.4, "classical_barrier_to_nonradiative_capture_eV": 2.97, "emission_peak_if_radiative_eV": 3.28, "emission_width_at_300_K_eV": 0.58}}, "ground_state": {"method": "r²SCAN", "program": "our DFT code", "energy_above_hull_meV_per_atom": 0, "magnetic_order": "none"}, "notes_on_the_results": {"notes": ["Aligned by the mean electrostatic potential, HSE06's valence-band top lies 0.70 eV below r²SCAN's, and its conduction-band bottom 0.22 eV above r²SCAN's, whose gap is 4.17 eV with the supercell's settings. Unless it is said below, a deep level stays put while those edges move, so its depth changes by that edge's shift.", "At the level (0/−1) the hole is localised on a single O (one with 5 Ca and 1 Li neighbours). Its energy is taken from the orbital that it empties, in the distorted cell with that orbital filled, since r²SCAN would spread it out, and moves with the valence-band top from r²SCAN to HSE06. It isn't known whether the defect can turn positive, since no starting structure put a second hole into the first one's distortion.", "At a charge of −1, it has 6 O at 2.41 to 2.47 Å, where Cd had 6 O at 2.41 Å. At a charge of 0 the defect has the localised hole. 74% of its orbital is on one O. The O's 5 bonds to Ca, of 2.36 Å, lengthen by between 0.04 and 0.08 Å, and its bond to Li, of 2.41 Å, lengthens by 0.39 Å.", "At a charge of +1 it or the atoms near it can rearrange, but the best such structure that was found misses being stable by 0.63 eV where it comes nearest: it has 6 O at 1.98 to 2.56 Å, where Cd had 6 O at 2.41 Å, and lies 0.3 Å off the site, and 2 O atoms have moved 1.0 Å towards the defect's site, and two O have formed a bond of 1.54 Å.", "At a charge of 0 the defect can capture an electron from the conduction-band bottom, which frees 4.18 eV. The atoms then move, by 1.6 amu^½ Å in mass-weighted distance, and give 0.90 eV to phonons, so the emission peaks at 3.28 eV. Of that relaxation, 0.43 eV is the correction for the cell's size, mostly for the ions' polarisation beyond it. The motion and its forces are only those within the cell. By the forces that set off that motion, the phonons' mean energy is 52 meV, and so the Huang–Rhys factor is 17. That makes the band 0.51 eV wide at half its height in the cold, and 0.58 eV at 300 K. The two states' parabolas cross 3.0 eV up, which is the classical barrier to capture without light. Any error in HSE06's gap passes into these energies. Stiff modes rule the phonons' mean energy, so the Huang–Rhys factor is a lower bound. The electron is taken from its band's edge, though by this method it first traps itself in this crystal, by 0.52 eV, which would lower the zero-phonon line by as much. In our tests in GaN, this method's emission peaks were 0.15 to 0.9 eV too low.", "By this method a hole also traps itself in the perfect crystal, by 0.51 eV, so no more than the rest of its depth binds it to the defect.", "O₂ is taken as no richer than at 1000 K and 1 bar, and all else is at 0 K. With the Fermi level less than 2.53 eV below the conduction-band bottom its energy is below zero, so it would form until it had pushed the Fermi level back.", "Only the nearest neighbours are listed, so longer bonds may be left out. HSE06 often makes so wide a gap too narrow, by a few tenths of an eV or, in the widest, by over 2 eV, so levels may lie further from one edge or both than is given, and one just inside the true gap may be missed. The edges' error also passes into the formation energies of charged states, and of those with a shallow or localised carrier."]}, "run_times": {"this_property": ["Our DFT code, r²SCAN single point (20 atoms, 40 k-points): 22 s on 4 vCPUs (Intel Xeon).", "Our DFT code, HSE06 single point with band energies (20 atoms, 24 k-points, bands at 4 k-points): 3.2 min on 16 vCPUs (Intel Xeon).", "Our DFT code, r²SCAN single point with band energies (20 atoms, 75 k-points, bands at 4 k-points): 43 s on 4 vCPUs (Intel Xeon).", "Our DFT code, r²SCAN DFPT Γ-point phonons, permittivity and Born charges with their ground state (20 atoms, 40 k-points, further k-points of its own for the field's response): 29 s on 16 vCPUs (AMD EPYC).", "pydefect, finite-size charge corrections, 12 runs: 2 to 4 s each on 4 vCPUs (AMD EPYC), summing to 42 s.", "Its runs, timed or not, include those on the perfect crystal, and any on an element, but not those behind its hull of competing phases."]}}